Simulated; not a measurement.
{"formula": "Sr4Au3Zn", "space_group": "Pmm2", "property": "optical response and colour of a metal", "method": {"name": "r²SCAN", "program": "dft", "known_error": "In our tests on 21 metals, its reflectance near 633 nm missed the measured one by 4 percentage points in the median, but by 19 to 28 in copper, TiN and AuAl₂, and in an earlier test by 38 in VN."}, "notes": ["The spectrum is that of independent particles, without local fields or spin–orbit coupling. The free electrons' damping isn't calculated, but taken as 0.1 eV. The transitions between bands are smeared by 0.1 eV, and their lifetimes, which would smooth peaks and dips, are left out.", "A reflectance is a flat surface's at normal incidence, and the colour is that of its mirror reflection in daylight. They and ε are means over polarisations. The film is free-standing and has that mean ε, and the sunlight is AM1.5G. The sphere is far smaller than the wavelength, and a value for a range is a mean over photon energy. The dip is the lowest clear local minimum from 390 to 750 nm, and its place is only rough.", "r²SCAN puts the filled d bands of Au too high, so any transitions from them begin too low, in a true metal by some tenths of an eV.", "The lowest plasmon is taken as the first energy at which ε₁ rises through zero with an ε₂ under 2, or under 5 if that zero is sharp. The strongest peak of energy loss can lie far higher."], "values": {"unscreened_plasma_energy_of_free_electrons_eV": 3.68, "least_unscreened_plasma_energy_over_polarisations_eV": 2.92, "polarisation_of_plasmon_and_onset": "along b", "lowest_plasmon_eV": 7.67, "interband_onset_eV": null, "reflectance_percent": {"450 nm": 40, "550 nm": 56, "633 nm": 65, "650 nm": 68}, "permittivity_at_633_nm": {"ε1": -7.1, "ε2": 6.3}, "dip_in_reflectance": {"wavelength_nm": 400, "reflectance_percent": 33}, "interband_ε2": {"0.5 eV": 57, "0.75 eV": 45, "1 eV": 29, "1.25 eV": 19, "1.5 eV": 13, "2 eV": 5.9, "3 eV": 5.0, "5 eV": 4.1}, "plasmonic_quality_−ε1/ε2_at_633_nm": 1.1, "colour_CIELAB": {"L*": 79, "a*": 4, "b*": 17, "C*": 18}, "sunlight_absorbed_by_an_opaque_piece_percent": 37, "daylight_through_a_10_nm_film_percent": 55, "width_of_hyperbolic_range_eV": 0.0, "absorption_of_a_small_sphere_in_water_um2_per_um3": {"400 to 700 nm": 41, "700 to 1350 nm": 6.4}, "mean_interband_ε2_from_800_to_2500_nm": 31}, "structure": {"cell": {"a": 4.386, "b": 4.64, "c": 11.736}, "sites": [["Sr", "1a", 0, 0, 0], ["Sr", "1b", 0, 0.5, 0.2869], ["Sr", "1c", 0.5, 0, 0.5034], ["Sr", "1d", 0.5, 0.5, 0.7772], ["Au", "1a", 0, 0, 0.7196], ["Au", "1b", 0, 0.5, 0.5642], ["Au", "1c", 0.5, 0, 0.2047], ["Zn", "1d", 0.5, 0.5, 0.0819]], "relaxed_in": "r²SCAN", "starting_structure": "a calculated one from the Alexandria database"}, "ground_state": {"method": "r²SCAN", "program": "dft", "energy_above_hull_meV_per_atom": 4, "magnetic_order": "none"}, "notes_on_the_results": {"notes": ["The DFT code found the electrons' ground state again for the spectrum, with its own PAW datasets, at the structure that an earlier build had relaxed. The spectrum's ε₁ includes, at each photon energy, the part from the empty bands above those that are summed, and from the atoms' cores where their datasets allow that.", "The free electrons' plasma energy is 3.68 eV (3.5 along a, 4.5 along b and 2.9 along c). The plasmon is given for light polarised along b, where the crystal conducts best. That polarisation's ε₁ first rises through zero at 2.53 eV, but with an ε₂ of 4.7 that is too damped to count as a plasmon. With such a loss a zero counts only if its width is under a fifth of its energy, and this one's width is 0.66 eV. The lowest zero that is sharp, or has little loss, is the plasmon at 7.67 eV. By axis, the lowest plasmons are: none under 8 eV (a zero at 3.74 eV is too damped) along a, 7.67 eV (a zero at 2.53 eV is too damped) along b and 7.92 eV (a zero at 2.94 eV is too damped) along c.", "Up to 8 eV, the mean ε₂ of the transitions between bands has local peaks of 6.0 at 3.3 eV and 4.3 at 5.2 eV. For light polarised along b, the ε₂ of the transitions between bands is already over 1 at 0.3 eV, the lowest energy that is looked at, so no onset is given. A clear window, in which it stays under 1 just above the plasmon, is looked for only where the plasmon lies under 5 eV.", "At 633 nm, depending on the polarisation, it reflects 59% along a, 69% along b and 68% along c, a contrast of 9 points by the unrounded values.", "Between 0.5 and 5 eV, a small sphere of it in water absorbs with its most prominent peak at 3.88 eV, where its cross-section for each volume is 81 μm² per μm³ and ε is −2.0 + 3.2i for the polarisation that absorbs most. The sphere's plasmon needs ε₁ near −3.5 and a small ε₂.", "From 4.86 eV to 5.96 eV, ε₁ is negative for one polarisation and positive for another, and that is the widest of several such stretches. But to count as hyperbolic it has to be larger in size than ε₂ in both, and no such range is 0.05 eV wide. Within that stretch it comes nearest at 5.85 eV, where ε is 1.2 + 5.0i along a, −0.79 + 3.5i along b and −0.42 + 3.4i along c.", "ε₁ only grazes zero at the plasmon of 7.67 eV, so a small change in ε₁ would remove that crossing. At energies just above the plasmon it stays under 0.02, and it turns negative again at 7.81 eV. Its widest positive stretch after that is from 10.12 eV to the spectrum's end, at 22.73 eV."]}, "run_times": {"this_property": ["r²SCAN single point with independent-particle optics (8 atoms, 240 k-points, 86 empty bands, k·p interpolation between 120 of the k-points): 76 s on 16 vCPUs (Intel Xeon)."]}}